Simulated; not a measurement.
{"series": "Ga on the Si site of amorphous SiO₂ in a stack of SiO₂ on the polar faces of GaN, by its depth at interface 1, the Ga face, (0001), of GaN under SiO₂", "what_changes": "its depth, and with it the local bonds and strain, and the potential of any built-in field, which in a glass is an accident of this small cell", "about": "These values are gathered from the members' own records, and the series may have further members that aren't given here. A pair of members is compared in the methods that have both. The methods disagree on it if two put it in opposite orders, each by more than any stated margin, and it's otherwise too close to tell if one is within that margin. Signs are counted likewise. A percentage is null where the mean size is within the margin. Agreement between methods doesn't show that they're right.", "quantities": [{"quantity": "the level 0/−1, in eV over the valence edge of GaN", "methods_and_checks": ["Plane-wave PAW DFT, with waves that fade out about a cutoff of 510 eV and end at 561, the one k-point (¼, ¼, ¼) and 0.01 eV of Gaussian smearing. The meta-GGA r²SCAN and the screened hybrid HSE06 each relaxed all the atoms, at a fixed lattice. Each cell is a periodic stack of 200 to 350 atoms or so, and a charge's images are corrected for in a model of layered dielectrics. Each charge has the lowest form that a search found near that site with the charge kept at the defect. Where a level lies outside the stack's gap, one of its charges is only metastable, and may lie several eV over a form that gives its carrier to the bands. A layer's band edges are calculated apart, in the same functional on a k-mesh, and lined up by the potential at its inner atoms. They are the bulk material's, and lack a thin layer's confinement, though a monolayer's are those of the lone sheet. A crystal's have r²SCAN's shift from spin–orbit coupling, which nothing else has, and a glass's lie in the tails of its bands. Against 10 measured levels of dangling bonds at Si and SiC under SiO₂, HSE06 was 0.58 eV off on average (28% of the gap). That failed our check, as it did no better between like cases than predicting no change. On Si its +1/0 levels were on average 0.31 eV too low (28%), and its 0/−1 levels 0.13 eV too high (12%). On SiC those of a C adatom over a second-layer C, which may not be the measured centre, were 2.01 eV too high (62%). On the hollow site, which was tried afterwards, its +1/0 level was 0.43 eV too low (13%), and its 0/−1 level 0.92 eV too high (28%). Against 46 measured levels of main-group defects in bulk crystals, placed in the middle of such stacks' channels, HSE06 gave a value for 43, and was 0.13 eV off on average (7% of the gap). That missed our marks, but beat predicting no change between like cases. Against 24 measured levels of transition metals placed likewise, HSE06 was 0.18 eV off on average (13% of the gap). That passed our check. Against 9 measured levels in insulators, which are less surely assigned, HSE06 gave a value for 7, and was 0.54 eV off on average (8% of the insulator's calculated gap), mostly too low. That missed our marks, but beat predicting no change between like cases. Against 36 measured valence offsets at insulators, HSE06 was 0.73 eV off on average (36% of their size), mostly too low. That missed our marks, but beat predicting no change between like cases. HSE06's isotropic hyperfine couplings were a median of 22% from 9 measured ones. That missed our marks, but beat predicting no change between like cases."], "members": [{"member": "2.0 Å into the amorphous SiO₂ from interface 1, the Ga face, (0001), of GaN under SiO₂ (at Si185, which was bonded to four O)", "note": "In HSE06's charge +1 the stack's own anions have bonded to each other (O238–O261), which takes two holes. A level that makes such a bond may be the stack's own, and the search reaches it beside only some defects.", "HSE06": 0.95, "HISS": 1.38, "TASK": 0.17, "r²SCAN": 0.44}, {"member": "3.5 Å into the amorphous SiO₂ from interface 1, the Ga face, (0001), of GaN under SiO₂ (at Si181, which was bonded to four O)", "HSE06": 0.53, "HISS": 0.9, "TASK": -0.06, "r²SCAN": 0.14}, {"member": "5.9 Å into the amorphous SiO₂ from interface 1, the Ga face, (0001), of GaN under SiO₂ (at Si195, which was bonded to four O)", "HSE06": 0.27, "HISS": 0.57, "TASK": -0.34, "r²SCAN": 0.04}], "agreement": {"margin": 0.05, "HISS against HSE06": {"on_each_member's_sign": {"agree": 3, "disagree": 0}, "on_each_pair's_order": {"agree": 3, "disagree": 0}, "mean_difference": 0.367, "mean_absolute_difference_as_percent_of_the_mean_size": 62.9, "mean_absolute_difference_in_changes_between_members_as_percent_of_their_mean_size": 19.1}, "TASK against HSE06": {"on_each_member's_sign": {"agree": 1, "disagree": 2}, "on_each_pair's_order": {"agree": 3, "disagree": 0}, "mean_difference": -0.66, "mean_absolute_difference_as_percent_of_the_mean_size": 113.1, "mean_absolute_difference_in_changes_between_members_as_percent_of_their_mean_size": 27.9}, "r²SCAN against HSE06": {"on_each_member's_sign": {"agree": 2, "disagree": 0, "too_close_to_tell": 1}, "on_each_pair's_order": {"agree": 3, "disagree": 0}, "mean_difference": -0.377, "mean_absolute_difference_as_percent_of_the_mean_size": 64.6, "mean_absolute_difference_in_changes_between_members_as_percent_of_their_mean_size": 41.2}}}, {"quantity": "the formation energy of charge 0, in eV, with atoms exchanged with their elements", "methods_and_checks": ["Plane-wave PAW DFT, with waves that fade out about a cutoff of 510 eV and end at 561, the one k-point (¼, ¼, ¼) and 0.01 eV of Gaussian smearing. The meta-GGA r²SCAN and the screened hybrid HSE06 each relaxed all the atoms, at a fixed lattice. Each cell is a periodic stack of 200 to 350 atoms or so, and a charge's images are corrected for in a model of layered dielectrics. Each charge has the lowest form that a search found near that site with the charge kept at the defect. Where a level lies outside the stack's gap, one of its charges is only metastable, and may lie several eV over a form that gives its carrier to the bands. A layer's band edges are calculated apart, in the same functional on a k-mesh, and lined up by the potential at its inner atoms. They are the bulk material's, and lack a thin layer's confinement, though a monolayer's are those of the lone sheet. A crystal's have r²SCAN's shift from spin–orbit coupling, which nothing else has, and a glass's lie in the tails of its bands. Against 10 measured levels of dangling bonds at Si and SiC under SiO₂, HSE06 was 0.58 eV off on average (28% of the gap). That failed our check, as it did no better between like cases than predicting no change. On Si its +1/0 levels were on average 0.31 eV too low (28%), and its 0/−1 levels 0.13 eV too high (12%). On SiC those of a C adatom over a second-layer C, which may not be the measured centre, were 2.01 eV too high (62%). On the hollow site, which was tried afterwards, its +1/0 level was 0.43 eV too low (13%), and its 0/−1 level 0.92 eV too high (28%). Against 46 measured levels of main-group defects in bulk crystals, placed in the middle of such stacks' channels, HSE06 gave a value for 43, and was 0.13 eV off on average (7% of the gap). That missed our marks, but beat predicting no change between like cases. Against 24 measured levels of transition metals placed likewise, HSE06 was 0.18 eV off on average (13% of the gap). That passed our check. Against 9 measured levels in insulators, which are less surely assigned, HSE06 gave a value for 7, and was 0.54 eV off on average (8% of the insulator's calculated gap), mostly too low. That missed our marks, but beat predicting no change between like cases. Against 36 measured valence offsets at insulators, HSE06 was 0.73 eV off on average (36% of their size), mostly too low. That missed our marks, but beat predicting no change between like cases. HSE06's isotropic hyperfine couplings were a median of 22% from 9 measured ones. That missed our marks, but beat predicting no change between like cases."], "members": [{"member": "2.0 Å into the amorphous SiO₂ from interface 1, the Ga face, (0001), of GaN under SiO₂ (at Si185, which was bonded to four O)", "note": "In HSE06's charge +1 the stack's own anions have bonded to each other (O238–O261), which takes two holes. A level that makes such a bond may be the stack's own, and the search reaches it beside only some defects.", "HSE06": 5.34, "HISS": 5.59, "r²SCAN": 5.21}, {"member": "3.5 Å into the amorphous SiO₂ from interface 1, the Ga face, (0001), of GaN under SiO₂ (at Si181, which was bonded to four O)", "HSE06": 5.96, "HISS": 6.26, "r²SCAN": 5.73}, {"member": "5.9 Å into the amorphous SiO₂ from interface 1, the Ga face, (0001), of GaN under SiO₂ (at Si195, which was bonded to four O)", "HSE06": 5.95, "HISS": 6.3, "r²SCAN": 5.62}], "agreement": {"margin": 0.05, "all methods": {"on_each_member's_sign": {"agree": 3, "disagree": 0}, "on_each_pair's_order": {"agree": 2, "disagree": 0, "too_close_to_tell": 1}}, "HISS against HSE06": {"on_each_member's_sign": {"agree": 3, "disagree": 0}, "on_each_pair's_order": {"agree": 2, "disagree": 0, "too_close_to_tell": 1}, "mean_difference": 0.3, "mean_absolute_difference_as_percent_of_the_mean_size": 5.2, "mean_absolute_difference_in_changes_between_members_as_percent_of_their_mean_size": 16.1}, "r²SCAN against HSE06": {"on_each_member's_sign": {"agree": 3, "disagree": 0}, "on_each_pair's_order": {"agree": 2, "disagree": 0, "too_close_to_tell": 1}, "mean_difference": -0.23, "mean_absolute_difference_as_percent_of_the_mean_size": 4.0, "mean_absolute_difference_in_changes_between_members_as_percent_of_their_mean_size": 32.3}}}, {"quantity": "the formation energy of charge −1, in eV, with atoms exchanged with their elements and the Fermi level at the valence edge of GaN", "methods_and_checks": ["Plane-wave PAW DFT, with waves that fade out about a cutoff of 510 eV and end at 561, the one k-point (¼, ¼, ¼) and 0.01 eV of Gaussian smearing. The meta-GGA r²SCAN and the screened hybrid HSE06 each relaxed all the atoms, at a fixed lattice. Each cell is a periodic stack of 200 to 350 atoms or so, and a charge's images are corrected for in a model of layered dielectrics. Each charge has the lowest form that a search found near that site with the charge kept at the defect. Where a level lies outside the stack's gap, one of its charges is only metastable, and may lie several eV over a form that gives its carrier to the bands. A layer's band edges are calculated apart, in the same functional on a k-mesh, and lined up by the potential at its inner atoms. They are the bulk material's, and lack a thin layer's confinement, though a monolayer's are those of the lone sheet. A crystal's have r²SCAN's shift from spin–orbit coupling, which nothing else has, and a glass's lie in the tails of its bands. Against 10 measured levels of dangling bonds at Si and SiC under SiO₂, HSE06 was 0.58 eV off on average (28% of the gap). That failed our check, as it did no better between like cases than predicting no change. On Si its +1/0 levels were on average 0.31 eV too low (28%), and its 0/−1 levels 0.13 eV too high (12%). On SiC those of a C adatom over a second-layer C, which may not be the measured centre, were 2.01 eV too high (62%). On the hollow site, which was tried afterwards, its +1/0 level was 0.43 eV too low (13%), and its 0/−1 level 0.92 eV too high (28%). Against 46 measured levels of main-group defects in bulk crystals, placed in the middle of such stacks' channels, HSE06 gave a value for 43, and was 0.13 eV off on average (7% of the gap). That missed our marks, but beat predicting no change between like cases. Against 24 measured levels of transition metals placed likewise, HSE06 was 0.18 eV off on average (13% of the gap). That passed our check. Against 9 measured levels in insulators, which are less surely assigned, HSE06 gave a value for 7, and was 0.54 eV off on average (8% of the insulator's calculated gap), mostly too low. That missed our marks, but beat predicting no change between like cases. Against 36 measured valence offsets at insulators, HSE06 was 0.73 eV off on average (36% of their size), mostly too low. That missed our marks, but beat predicting no change between like cases. HSE06's isotropic hyperfine couplings were a median of 22% from 9 measured ones. That missed our marks, but beat predicting no change between like cases."], "members": [{"member": "2.0 Å into the amorphous SiO₂ from interface 1, the Ga face, (0001), of GaN under SiO₂ (at Si185, which was bonded to four O)", "note": "In HSE06's charge +1 the stack's own anions have bonded to each other (O238–O261), which takes two holes. A level that makes such a bond may be the stack's own, and the search reaches it beside only some defects.", "HSE06": 6.3, "HISS": 6.96, "r²SCAN": 5.66}, {"member": "2.5 Å into the amorphous SiO₂ from interface 1, the Ga face, (0001), of GaN under SiO₂ (at Si178, which was bonded to four O)", "HSE06": 6.52, "HISS": 7.21, "r²SCAN": 5.9}, {"member": "3.5 Å into the amorphous SiO₂ from interface 1, the Ga face, (0001), of GaN under SiO₂ (at Si181, which was bonded to four O)", "HSE06": 6.49, "HISS": 7.16, "r²SCAN": 5.87}, {"member": "5.9 Å into the amorphous SiO₂ from interface 1, the Ga face, (0001), of GaN under SiO₂ (at Si195, which was bonded to four O)", "HSE06": 6.22, "HISS": 6.87, "r²SCAN": 5.66}], "agreement": {"margin": 0.05, "all methods": {"on_each_member's_sign": {"agree": 4, "disagree": 0}, "on_each_pair's_order": {"agree": 4, "disagree": 0, "too_close_to_tell": 2}}, "HISS against HSE06": {"on_each_member's_sign": {"agree": 4, "disagree": 0}, "on_each_pair's_order": {"agree": 5, "disagree": 0, "too_close_to_tell": 1}, "mean_difference": 0.668, "mean_absolute_difference_as_percent_of_the_mean_size": 10.5, "mean_absolute_difference_in_changes_between_members_as_percent_of_their_mean_size": 11.9}, "r²SCAN against HSE06": {"on_each_member's_sign": {"agree": 4, "disagree": 0}, "on_each_pair's_order": {"agree": 4, "disagree": 0, "too_close_to_tell": 2}, "mean_difference": -0.61, "mean_absolute_difference_as_percent_of_the_mean_size": 9.6, "mean_absolute_difference_in_changes_between_members_as_percent_of_their_mean_size": 22.0}}}]}